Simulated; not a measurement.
{"formula": "Mn", "space_group": "Im-3m", "property": "altermagnetism and spin splitting", "method": {"name": "r²SCAN", "program": "dft", "known_error": "Its classing of a given order agreed with a second analysis for all 137 antiferromagnets in our tests, so it is as sure as the calculated order and structure."}, "notes": ["In the calculated order, spins are opposed in all of the Mn–Mn pairs at 2.69 Å and in none at 3.10 Å. The real crystal's pattern can be another.", "The remaining notes are on the crystal's structure and ground state.", "r²SCAN can give a metal moments that are too large, or that the real one lacks, and can choose the wrong order.", "r²SCAN's large moments on Mn made several metals' volumes over 5% too large in our tests."], "structure": {"cell": {"a": 3.102}, "sites": [["Mn", "2a", 0, 0, 0]], "relaxed_in": "r²SCAN", "starting_structure": "a calculated one from the Alexandria database"}, "values": {"is_altermagnet": false, "largest_spin_moment_within_a_sphere_μB": 3.83}, "measured": ["Measured on Mn (α): ordered moment 1.9 μB (for Mn, site I).", "Measured on Mn (I-43m): ordered moment 0.6 μB (for Mn).", "Measured on Mn (γ): ordered moment 2.4 μB (for Mn, antiferromagnetic)."], "ground_state": {"method": "r²SCAN", "program": "dft", "energy_above_hull_meV_per_atom": 0, "magnetic_order": "antiferromagnetic"}, "notes_on_the_results": {"notes": ["It isn't an altermagnet, since a translation takes one spin's atoms to the other's, which makes the two spins' bands the same at every k-point. None of the orders that were searched is one.", "The remaining notes are on the crystal's structure and ground state.", "The crystal's relaxation began in space group I4/mmm with 1 atom in the primitive cell, and ended within 0.03 Å of the higher symmetry of space group Im-3m."]}}